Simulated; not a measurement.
{"formula": "La3Ni2IrZn3", "space_group": "P-62m", "property": "Mössbauer parameters", "of": {"nucleus": "193Ir"}, "method": {"name": "r²SCAN", "program": "dft", "known_error": "These runs use's own PAW data, which differ from the ground state's."}, "notes": ["Spin–orbit coupling is left out, which can move the gradients at and beside Ir. In our tests it moved some heavy elements' by next to nothing, and Bi's in Bi₂Se₃ by over half."], "caution": "Some of these results are doubtful; see the notes after them.", "structure": {"cell": {"a": 7.249, "c": 4.001}, "sites": [["La", "3f", 0.4169, 0, 0], ["Ni", "2d", "1/3", "2/3", 0.5], ["Ir", "1a", 0, 0, 0], ["Zn", "3g", 0.7668, 0, 0.5]], "relaxed_in": "r²SCAN", "starting_structure": "a calculated one from the Open Quantum Materials Database"}, "values": {"sites": {"Ir": {"isomer_shift_mm_per_s": 1.13, "quadrupole_splitting_mm_per_s": -0.08}}}, "ground_state": {"method": "r²SCAN", "program": "dft", "energy_above_hull_meV_per_atom": 65, "magnetic_order": "none"}, "notes_on_the_results": {"notes": ["The parameters are for atoms at rest. Velocities are for the γ ray of 73 keV. The splitting has the sign of eQVzz, for the ground level's tabulated quadrupole moment Q of +751 mb (Stone, IAEA, INDC(NDS)-0833, 2021).", "At Ir, a coarser mesh of k-points changes the quadrupole splitting by 0.03 mm/s.", "So its gradient, in 10²¹ V/m², isn't given as a value: Vzz = −0.55 along c and η = 0.", "By Löwdin's projections in the DFT code, Ir's d orbitals hold 8.44 electrons, and dxy + dx²−y² − (dxz + dyz)/2 − dz² is −0.04, with z along the axis of Vzz. These counts move charge from anions to cations, so they compare only between sites with like neighbours, and to about 0.03 electron. A positive imbalance makes Vzz more positive, but uneven p orbitals, which aren't counted, often outweigh it.", "The isomer shift is against Ir metal, from the density at the nucleus by a straight line that is fitted to the measured shifts of 7 sites. So few sites make the known error itself unsure, and five of them are complex ions, which we calculated in salts of our own choice."]}, "run_times": {"this_property": ["r²SCAN single point with electric field gradients (9 atoms, 2,880 k-points): 2.7 min on 4 vCPUs (Intel Xeon).", "r²SCAN single point with electric field gradients on a coarser k-mesh as a check (9 atoms, 1,296 k-points): 96 s on 4 vCPUs (Intel Xeon).", "r²SCAN single point (9 atoms, 588 k-points): 35 s on 4 vCPUs (AMD EPYC).", "Together these used 20 vCPU-minutes."]}}